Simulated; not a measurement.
{"formula": "SrCaIr2N2", "space_group": "P-4m2", "property": "electric field gradients and quadrupole couplings", "method": {"name": "r²SCAN", "program": "dft", "known_error": "These runs use's own PAW data, which differ from the ground state's."}, "notes": ["The gradients are for atoms at rest. Vzz is the tensor's principal value of largest size. A coupling is the size of eQVzz/h, for the isotope's tabulated quadrupole moment Q (Stone, IAEA, INDC(NDS)-0833, 2021).", "Spin–orbit coupling is left out, which can move the gradients at and beside Ir. In our tests it moved some heavy elements' by next to nothing, and Bi's in Bi₂Se₃ by over half."], "caution": "Some of these results are doubtful; see the notes after them.", "structure": {"cell": {"a": 3.732, "c": 7.56}, "sites": [["Sr", "1a", 0, 0, 0], ["Ca", "1d", 0, 0, 0.5], ["Ir", "2f", 0.5, 0.5, 0.2693], ["N", "2g", 0, 0.5, 0.2675]], "relaxed_in": "r²SCAN", "starting_structure": "a calculated one from the Open Quantum Materials Database"}, "values": {"sites": {"Sr": {"Vzz_1e21_V_per_m2": -3.9, "asymmetry": 0.0, "isotope": "87Sr", "quadrupole_coupling_size_MHz": 28.8, "highest_NQR_line_MHz": 4.8}, "Ca": {"Vzz_1e21_V_per_m2": -0.39, "asymmetry": 0.0, "isotope": "43Ca", "quadrupole_coupling_size_MHz": 0.384, "highest_NQR_line_MHz": 0.082}, "Ir": {"Vzz_1e21_V_per_m2": -56.1, "asymmetry": 0.05, "Vzz_axis": "at right angles to c (towards a neighbouring N)", "isotope": "191Ir", "quadrupole_coupling_size_MHz": 1106, "highest_NQR_line_MHz": 553}, "N": {"Vzz_1e21_V_per_m2": -4.92, "asymmetry": 0.01, "isotope": "14N", "quadrupole_coupling_size_MHz": 2.43, "highest_NQR_line_MHz": 1.83}}}, "ground_state": {"method": "r²SCAN", "program": "dft", "energy_above_hull_meV_per_atom": 0, "magnetic_order": "none"}, "notes_on_the_results": {"notes": ["Among the atoms of Ir, Vzz lies along 2 different directions.", "By Löwdin's projections in the DFT code, Ir's d orbitals hold 7.75 electrons, and dxy + dx²−y² − (dxz + dyz)/2 − dz² is +1.03, with z along the axis of Vzz. These counts move charge from anions to cations, so they compare only between sites with like neighbours, and to about 0.03 electron. A positive imbalance makes Vzz more positive, but uneven p orbitals, which aren't counted, often outweigh it.", "The gradient at Ir is less sure than the known error says.", "At Sr, Ca and N, a coarser mesh of k-points may change the gradient by up to a quarter, or by 0.04 × 10²¹ V/m² where it is small."]}, "run_times": {"this_property": ["r²SCAN single point with electric field gradients (6 atoms, 3,872 k-points): 67 s on 4 vCPUs (Intel Xeon).", "r²SCAN single point with electric field gradients on a coarser k-mesh as a check (6 atoms, 1,728 k-points): 58 s on 4 vCPUs (Intel Xeon).", "r²SCAN single point (6 atoms, 800 k-points): 21 s on 4 vCPUs (AMD EPYC).", "Together these used 9.7 vCPU-minutes."]}}